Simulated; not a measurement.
{"formula": "MgAg2Au6", "space_group": "C2/m", "property": "Mössbauer parameters", "of": {"nucleus": "197Au"}, "method": {"name": "r²SCAN", "program": "dft", "known_error": "Those of linear gold(I) were 11 to 38% too small, and those of square-planar gold(III) up to 1.9 mm/s off, most of all where the measured one is near zero."}, "notes": ["Spin–orbit coupling is left out, which can move the gradients at and beside Au. In our tests it moved some heavy elements' by next to nothing, and Bi's in Bi₂Se₃ by over half.", "Where the asymmetry is near 1, the signs and Vzz's axis say little."], "caution": "Some of these results are doubtful; see the notes after them.", "values": {"sites": {"Au1": {"isomer_shift_mm_per_s": null, "quadrupole_splitting_mm_per_s": 0.35, "Vzz_1e21_V_per_m2": 3.13, "asymmetry": 0.63, "Vzz_axis": "at 90° to its shortest bond (to Au)"}, "Au2": {"isomer_shift_mm_per_s": null, "quadrupole_splitting_mm_per_s": 0.34, "Vzz_1e21_V_per_m2": 2.86, "asymmetry": 0.82, "Vzz_axis": "at 89° to its shortest bond (to Au)"}}}, "structure": {"cell": {"a": 7.294, "b": 8.207, "c": 5.45, "beta": 99.44}, "sites": [["Mg", "2a", 0, 0, 0], ["Ag", "4i", 0.3327, 0, 0.3329], ["Au", "4h", 0, 0.165, 0.5], ["Au", "8j", 0.1672, 0.3336, 0.1656]], "relaxed_in": "r²SCAN", "starting_structure": "a calculated one from the Alexandria database"}, "ground_state": {"method": "r²SCAN", "program": "dft", "energy_above_hull_meV_per_atom": 67, "magnetic_order": "none"}, "notes_on_the_results": {"notes": ["The parameters are for atoms at rest. Velocities are for the γ ray of 77.3 keV. The splitting has the sign of eQVzz, for the ground level's tabulated quadrupole moment Q of +547 mb (Stone, IAEA, INDC(NDS)-0833, 2021). A site's number counts its element's sites in the structure's order.", "At Au1 the isomer shift comes out as +1.24 mm/s.", "At Au1, a coarser mesh of k-points changes the quadrupole splitting by 0.04 mm/s.", "At Au2 the isomer shift comes out as +1.23 mm/s.", "At Au2, a coarser mesh of k-points changes the quadrupole splitting by 0.03 mm/s.", "By Löwdin's projections in the DFT code, Au1's d orbitals hold 9.78 electrons, and dxy + dx²−y² − (dxz + dyz)/2 − dz² is 0.00, with z along the axis of Vzz; Au2's d orbitals hold 9.78 electrons, and dxy + dx²−y² − (dxz + dyz)/2 − dz² is 0.00, with z along the axis of Vzz. These counts move charge from anions to cations, so they compare only between sites with like neighbours, and to about 0.03 electron. A positive imbalance makes Vzz more positive, but uneven p orbitals, which aren't counted, often outweigh it.", "The isomer shift is against a source in Pt, from the density at the nucleus by a straight line that is fitted to the measured shifts of 12 sites. It misses those by nearly a fifth of their range, so the shift isn't given as a value.", "The remaining notes are on the crystal's structure and ground state.", "The crystal's relaxation moved far from the starting structure.", "The crystal's structure is within 0.1 Å of space group R-3m."]}, "run_times": {"this_property": ["r²SCAN single point with electric field gradients (9 atoms, 2,600 k-points): 1.9 min on 16 vCPUs (Intel Xeon).", "r²SCAN single point with electric field gradients on a coarser k-mesh as a check (9 atoms, 1,200 k-points): 2.6 min on 4 vCPUs (Intel Xeon).", "r²SCAN single point (9 atoms, 540 k-points): 30 s on 16 vCPUs (Intel Xeon).", "Together these used 50 vCPU-minutes."]}}